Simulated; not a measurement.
{"material": "amorphous SiO₂/largely crystalline HfO₂ with an oxide layer of 75% Zr and 25% Nb", "family": "dipole layers between amorphous silica and largely crystalline hafnia", "design": {"dopant": "Nb", "codopant": "Zr", "share": 75}, "added_cations_1e14_per_cm2": {"Nb": 1.81, "Zr": 5.44}, "method": "Learned potentials made this structure. NEP89 quenched the two films, and PET-MAD relaxed them, and then, with every mass set to 25 u, melted the middle of the stack at 5000 K, held it at 3200 K for 4.5 ps, cooled it to 1400 K in 9 ps and then to 100 K, and relaxed it. r²SCAN at 500 eV (PAW, Γ point, dipole correction) then relaxed it for up to 12 steps, towards 0.12 eV/Å. Atoms tagged 0 stayed where the potentials put them, and those tagged 2 moved as one body. The undoped stacks' and crystalline oxides' values were calculated beforehand in the DFT code, with the same PAW files. A threshold shift is the vacuum step of a blank, which is the same stack with a layer of HfO₂, less this stack's.", "check_against_measurements": "This method missed its check: for six elements, differences between mean shifts were 0.32 V off, where 0.25 was allowed and predicting no change gives 0.44. That supports a large change's direction, and not its size. The other quantities are unchecked. No measured shift was compared for Nb. No measured shift was compared for Zr.", "limits": "There is no silicon channel, gate metal or fixed charge, and the layer was put at the interface by hand. The potentials have no explicit long-range electrostatics. PET-MAD's energies favour large dipoles more than r²SCAN's do, so it probably exaggerates differences between layers. The slab's free faces can set its gap. The melt's height is fixed by an assumed volume for each oxide, which the added thickness mostly repeats.", "note": "This is one small glass. Its step scatters from glass to glass by 0.6 to 1.2 V, depending on the layer, so only the mean of many is a prediction. A state's shares are as the DFT code divides it among the atoms, and another division would give other shares.", "zero_of_the_shifts": "The blank only adds HfO₂ to HfO₂, which should shift nothing, yet its vacuum step lies 0.26 ± 0.05 V from that of the stack with no layer, for an unknown cause. So the zero of these shifts is unsure by about that much, and those from the blank were mostly more negative than the measured ones. This layer's mean shift is negative from the blank and positive from the stack with no layer, so the calculation doesn't show which way it moves a threshold.", "threshold_shift_of_all_cells_V": {"mean": -0.087, "standard_error": 0.065, "cells": 128, "mean_from_the_stack_with_no_layer": 0.178}, "r2SCAN": {"vacuum_step_hafnia_less_silica_eV": -2.052, "slab_gap_eV": 2.725, "highest_filled_state_shares": {"Si": 0.04, "O": 0.95, "Hf": 0.0, "Zr": 0.01, "Nb": 0.0}, "lowest_empty_state_shares": {"Si": 0.01, "O": 0.32, "Hf": 0.03, "Zr": 0.03, "Nb": 0.6}, "threshold_shift_V": 0.139, "largest_force_left_eV_per_angstrom": 0.072, "dopants": {"Nb": {"effective_coordination_number": 5.03, "oxygen_bond_angstrom": 1.966, "share_of_its_oxygens_on_Si": 0.09, "share_of_its_oxygens_on_Hf": 0.73}, "Zr": {"effective_coordination_number": 5.03, "oxygen_bond_angstrom": 2.086, "share_of_its_oxygens_on_Si": 0.36, "share_of_its_oxygens_on_Hf": 0.52}}, "Si_O_Si_bridges": 41, "oxygens_on_one_Si": 14, "O_O_bonds": 0}, "structure_from_the_learned_potentials": {"cell_angstrom": [10.5, 10.5, 29.0], "elements": "Si Si O O O O Si Si O Si Si Si O O Si O O O O O Si Si Si O Si Si O O Si Si O Si O O O O O Si Si O O O O O O O O O O O Si O Si O O O Si O O O Si O O O O O O O O Si Si O O O O O O O O Hf Hf O Hf Hf O O Hf O O Hf Hf O O O Hf O O O O O O O Hf O O Hf Hf Hf Hf O O Hf Hf O O O Hf Hf O O O O O O Hf O O Hf Hf O O O O Hf O O Hf O O O Hf O Hf O O Zr Zr O O O O O O Nb O O Zr Zr O O O O Nb Zr O O O O Zr", "tags": "0101000101110111110101010110000011101111000110111011010110100001100110101222221122222221122112121212111111122221122122211121221212122111112211111111111111111111111111111", "positions_angstrom": [[0.085, 1.847, 6.118], [1.207, 8.384, 9.23], [5.733, 1.923, 8.78], [2.865, 1.298, 11.392], [9.48, 2.924, 5.486], [9.494, 8.159, 6.058], [8.336, 3.964, 6.113], [1.792, 0.051, 11.621], [6.788, 7.422, 5.828], [4.127, 2.288, 11.169], [6.677, 2.239, 10.033], [1.394, 5.357, 13.244], [6.843, 3.628, 5.539], [3.178, 5.454, 16.362], [4.839, 7.658, 11.091], [7.88, 7.758, 13.195], [6.604, 4.893, 12.881], [10.129, 9.152, 13.718], [8.656, 5.58, 6.009], [6.181, 5.653, 15.918], [0.212, 9.227, 6.409], [9.818, 4.503, 10.998], [4.4, 2.756, 8.385], [0.28, 0.573, 12.001], [8.275, 7.118, 6.49], [8.889, 7.138, 9.601], [1.69, 9.495, 10.341], [4.267, 8.167, 5.046], [3.259, 9.254, 5.797], [3.869, 7.798, 8.165], [1.657, 8.867, 5.685], [5.261, 3.991, 5.8], [4.605, 7.47, 14.769], [5.939, 8.668, 11.738], [1.007, 6.913, 13.715], [4.216, 2.88, 5.175], [5.242, 6.065, 11.056], [4.888, 0.787, 16.652], [5.682, 4.613, 11.558], [3.705, 3.086, 9.78], [1.594, 2.156, 5.569], [10.28, 0.24, 5.922], [2.362, 7.375, 8.593], [4.709, 8.044, 9.513], [0.691, 4.958, 11.81], [8.092, 7.309, 8.11], [8.205, 1.886, 9.538], [7.134, 9.478, 15.446], [6.549, 3.833, 10.424], [3.715, 9.208, 7.367], [9.599, 0.008, 13.018], [8.12, 8.193, 10.512], [5.203, 6.975, 5.725], [8.872, 5.688, 10.355], [8.313, 3.641, 7.694], [3.528, 7.831, 11.978], [7.546, 8.707, 11.94], [0.012, 2.103, 7.719], [10.492, 7.426, 9.687], [4.516, 6.73, 7.165], [3.172, 1.799, 5.846], [5.078, 5.465, 5.1], [3.427, 1.845, 7.457], [8.846, 3.657, 12.034], [10.165, 3.572, 9.718], [3.462, 0.288, 5.289], [4.916, 3.97, 7.412], [3.018, 5.646, 13.318], [5.634, 1.554, 11.16], [9.313, 2.744, 8.587], [8.142, 4.451, 13.27], [0.502, 9.185, 8.027], [2.042, 9.47, 15.478], [4.288, 4.194, 22.141], [1.811, 2.439, 23.899], [4.62, 5.944, 23.952], [9.87, 2.437, 23.953], [1.812, 5.941, 23.899], [5.537, 9.334, 19.876], [9.123, 6.264, 17.657], [3.178, 9.441, 22.426], [7.06, 9.442, 23.897], [5.765, 7.69, 23.527], [0.514, 4.186, 23.528], [4.288, 0.692, 22.142], [1.76, 7.692, 21.94], [0.513, 7.688, 23.527], [2.73, 7.592, 18.395], [3.62, 1.809, 16.692], [0.516, 0.687, 23.528], [8.428, 9.44, 22.425], [6.204, 1.476, 16.052], [7.838, 7.891, 18.259], [9.54, 0.688, 22.141], [8.164, 0.569, 15.922], [7.01, 7.687, 21.94], [9.808, 9.969, 16.621], [1.811, 9.439, 23.899], [0.488, 2.709, 20.07], [7.062, 5.943, 23.9], [8.272, 2.478, 16.849], [2.855, 9.43, 20.307], [6.783, 4.288, 19.739], [5.009, 0.746, 18.376], [5.669, 2.511, 19.958], [1.347, 7.738, 19.892], [4.046, 2.587, 18.636], [3.177, 5.943, 22.426], [5.763, 0.69, 23.528], [4.62, 9.44, 23.952], [7.058, 2.439, 23.897], [3.982, 9.23, 18.521], [9.29, 9.452, 18.674], [9.871, 5.938, 23.95], [1.76, 4.19, 21.942], [10.472, 5.931, 16.193], [8.427, 2.437, 22.427], [8.428, 5.938, 22.425], [4.618, 2.444, 23.954], [8.066, 9.476, 20.345], [0.285, 9.449, 20.174], [7.715, 0.264, 18.152], [9.538, 4.186, 22.142], [7.779, 4.639, 17.934], [3.178, 2.442, 22.425], [7.01, 0.69, 21.941], [10.455, 4.534, 18.315], [5.763, 4.192, 23.529], [9.516, 2.693, 18.4], [7.008, 4.192, 21.943], [8.035, 5.955, 20.26], [1.76, 0.692, 21.941], [9.539, 7.689, 22.138], [6.697, 7.594, 19.855], [5.211, 7.544, 17.92], [2.891, 5.806, 20.244], [6.655, 0.633, 19.791], [2.534, 4.156, 18.391], [4.289, 7.692, 22.139], [9.87, 9.438, 23.952], [1.389, 0.685, 19.919], [8.202, 2.566, 20.021], [3.959, 5.882, 18.416], [5.488, 5.921, 19.862], [2.947, 2.199, 20.243], [4.394, 5.358, 14.768], [1.249, 4.404, 16.393], [0.659, 2.461, 16.743], [9.209, 5.572, 13.6], [10.279, 0.831, 18.656], [8.241, 7.099, 15.995], [2.37, 9.866, 12.941], [4.461, 3.621, 12.096], [6.722, 3.748, 16.153], [1.23, 4.233, 14.415], [8.222, 10.176, 12.179], [2.735, 8.165, 13.794], [1.175, 0.334, 16.469], [2.279, 0.05, 18.164], [7.866, 3.667, 14.677], [5.16, 3.545, 15.175], [5.23, 4.13, 18.049], [1.296, 4.434, 19.95], [9.462, 7.379, 14.38], [9.196, 0.998, 14.262], [10.382, 7.68, 18.432], [0.383, 5.958, 20.371], [4.671, 9.692, 16.526], [6.218, 7.871, 16.049]]}, "structure_after_r2SCAN": {"cell_angstrom": [10.5, 10.5, 29.0], "elements": "Si Si O O O O Si Si O Si Si Si O O Si O O O O O Si Si Si O Si Si O O Si Si O Si O O O O O Si Si O O O O O O O O O O O Si O Si O O O Si O O O Si O O O O O O O O Si Si O O O O O O O O Hf Hf O Hf Hf O O Hf O O Hf Hf O O O Hf O O O O O O O Hf O O Hf Hf Hf Hf O O Hf Hf O O O Hf Hf O O O O O O Hf O O Hf Hf O O O O Hf O O Hf O O O Hf O Hf O O Zr Zr O O O O O O Nb O O Zr Zr O O O O Nb Zr O O O O Zr", "tags": "0101000101110111110101010110000011101111000110111011010110100001100110101222221122222221122112121212111111122221122122211121221212122111112211111111111111111111111111111", "positions_angstrom": [[0.085, 1.847, 6.118], [1.215, 8.384, 9.23], [5.733, 1.923, 8.78], [2.966, 1.224, 11.51], [9.48, 2.924, 5.486], [9.494, 8.159, 6.058], [8.336, 3.964, 6.113], [1.909, -0.063, 11.698], [6.788, 7.422, 5.828], [4.177, 2.248, 11.195], [6.705, 2.223, 10.005], [1.259, 5.114, 13.116], [6.843, 3.628, 5.539], [3.064, 4.767, 16.007], [4.871, 7.63, 11.05], [8.004, 7.484, 12.943], [6.621, 4.818, 12.86], [10.289, 8.776, 13.379], [8.656, 5.58, 6.009], [5.933, 4.981, 15.748], [0.212, 9.227, 6.409], [9.716, 4.513, 10.906], [4.4, 2.756, 8.385], [0.38, 0.475, 12.063], [8.275, 7.118, 6.49], [8.89, 7.182, 9.576], [1.75, 9.465, 10.355], [4.267, 8.167, 5.046], [3.259, 9.254, 5.797], [3.869, 7.798, 8.165], [1.657, 8.867, 5.685], [5.261, 3.991, 5.8], [4.528, 6.857, 14.524], [5.968, 8.61, 11.756], [0.928, 6.596, 13.778], [4.216, 2.88, 5.175], [5.332, 6.056, 10.998], [4.651, 0.139, 16.216], [5.753, 4.612, 11.489], [3.72, 3.032, 9.814], [1.594, 2.156, 5.569], [10.28, 0.24, 5.922], [2.362, 7.375, 8.593], [4.747, 8.053, 9.489], [0.604, 4.926, 11.649], [8.092, 7.309, 8.11], [8.228, 1.86, 9.529], [6.982, 8.749, 15.066], [6.563, 3.826, 10.346], [3.715, 9.208, 7.367], [9.757, -0.264, 13.002], [8.158, 8.325, 10.423], [5.203, 6.975, 5.725], [8.784, 5.733, 10.33], [8.313, 3.641, 7.694], [3.516, 7.701, 11.873], [7.584, 8.626, 11.901], [0.012, 2.103, 7.719], [10.498, 7.424, 9.696], [4.516, 6.73, 7.165], [3.172, 1.799, 5.846], [5.078, 5.465, 5.1], [3.427, 1.845, 7.457], [8.771, 3.565, 11.88], [10.15, 3.628, 9.641], [3.462, 0.288, 5.289], [4.916, 3.97, 7.412], [2.866, 5.447, 13.074], [5.701, 1.564, 11.177], [9.313, 2.744, 8.587], [8.138, 4.263, 13.206], [0.502, 9.185, 8.027], [1.805, 8.811, 15.384], [3.985, 3.484, 21.752], [1.509, 1.728, 23.51], [4.318, 5.233, 23.564], [9.568, 1.726, 23.564], [1.509, 5.231, 23.511], [5.241, 8.686, 19.481], [8.872, 5.524, 17.331], [2.875, 8.73, 22.037], [6.758, 8.732, 23.508], [5.463, 6.979, 23.138], [0.211, 3.476, 23.14], [3.985, -0.019, 21.753], [1.457, 6.981, 21.551], [0.21, 6.977, 23.138], [2.456, 6.922, 18.0], [3.456, 1.23, 16.272], [0.214, -0.024, 23.14], [8.126, 8.729, 22.037], [5.986, 0.748, 15.566], [7.518, 7.168, 17.877], [9.238, -0.022, 21.752], [7.891, -0.165, 15.685], [6.708, 6.977, 21.551], [9.508, 8.942, 16.222], [1.509, 8.728, 23.51], [0.168, 1.952, 19.669], [6.759, 5.232, 23.511], [7.965, 1.759, 16.522], [2.563, 8.738, 19.906], [6.491, 3.561, 19.373], [4.835, 0.104, 17.934], [5.354, 1.79, 19.637], [1.099, 7.022, 19.517], [3.77, 1.876, 18.251], [2.874, 5.233, 22.037], [5.46, -0.021, 23.139], [4.317, 8.729, 23.564], [6.755, 1.728, 23.509], [3.679, 8.6, 18.107], [9.027, 8.69, 18.319], [9.568, 5.227, 23.562], [1.458, 3.48, 21.554], [10.376, 5.299, 16.03], [8.124, 1.726, 22.038], [8.125, 5.228, 22.037], [4.315, 1.733, 23.565], [7.775, 8.771, 19.955], [0.023, 8.773, 19.767], [7.456, -0.508, 17.719], [9.235, 3.475, 21.753], [7.586, 3.88, 17.634], [2.875, 1.732, 22.037], [6.707, -0.021, 21.553], [10.192, 3.847, 18.035], [5.46, 3.481, 23.14], [9.278, 2.03, 18.013], [6.705, 3.481, 21.554], [7.735, 5.259, 19.888], [1.458, -0.018, 21.552], [9.236, 6.978, 21.75], [6.363, 6.902, 19.476], [4.935, 6.899, 17.623], [2.604, 5.14, 19.847], [6.398, -0.038, 19.397], [2.292, 3.491, 18.02], [3.986, 6.981, 21.75], [9.568, 8.727, 23.564], [1.107, 0.008, 19.498], [7.9, 1.774, 19.627], [3.709, 5.214, 18.015], [5.207, 5.193, 19.48], [2.634, 1.561, 19.876], [4.265, 4.774, 14.366], [1.101, 3.764, 16.059], [0.426, 1.87, 16.465], [9.269, 5.307, 13.554], [10.023, 0.074, 18.079], [8.047, 6.37, 15.671], [2.458, 9.691, 13.003], [4.516, 3.636, 12.096], [6.503, 3.081, 15.817], [1.182, 3.801, 14.078], [8.244, 10.076, 12.36], [2.691, 7.811, 13.698], [0.704, -0.3, 16.07], [2.08, -0.438, 17.787], [7.824, 3.296, 14.484], [5.049, 2.917, 14.716], [5.014, 3.382, 17.692], [1.026, 3.714, 19.577], [9.424, 7.166, 14.296], [9.549, 0.432, 14.498], [10.065, 6.915, 18.183], [0.14, 5.227, 20.069], [4.416, 9.043, 16.124], [6.1, 7.167, 15.827]]}, "run_times": ["melt and quench of 2 cells with the learned potential PET-MAD, 64 runs (169 atoms): 2,537 to 5,374 s each on 4 vCPUs (AMD EPYC, Intel Xeon).", "r²SCAN relaxation, 128 runs (169 atoms): 93 to 1,081 s each on 16 vCPUs (AMD EPYC, Intel Xeon).", "HSE06 single point, 4 runs (169 atoms): 486 to 819 s each on 16 vCPUs (AMD EPYC, Intel Xeon)."]}